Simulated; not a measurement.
{"material": "amorphous Al₃₀Si₃₀Mg₂₆P₁₄ oxide", "nominal_atomic_percent": {"Al": 11.28, "Mg": 9.77, "O": 62.41, "P": 5.26, "Si": 11.28}, "how_its_cells_were_made": "The learned potential PET-MAD-S 1.6 cooled 6 melts of about 97 atoms (starting temperature 3700 to 4400 K) at 81 to 97 K/ps, with its pressure corrected to DFT's, to 45% of their starting temperature, and then to 300 K in a few ps. VASP, in r²SCAN+rVV10 without spin, then relaxed each glass's atoms and volume at 0 K. Springs kept the hot anions from pairing. So fast a quench leaves more disorder than a real glass has, and the composition may really crystallise or unmix.", "cell": "Number 5 of 6. One cell's values scatter about the glass's.", "atoms_in_the_cell": {"Al": 11, "Mg": 10, "O": 61, "P": 5, "Si": 11}, "structure": {"method": "A learned potential's quench, last relaxed in r²SCAN+rVV10 by our DFT code.", "cubic_cell_side_angstrom": 10.55, "positions_angstrom": {"Al": [[6.83, 8.63, 0.37], [1.69, 0.62, 2.42], [1.14, 3.18, 4.06], [5.64, 1.18, 6.67], [3.41, 2.42, 0.74], [5.94, 9.28, 4.96], [9.61, 2.96, 6.72], [8.31, 6.38, 1.49], [9.36, 2.06, 3.61], [6.06, 5.21, 9.35], [2.86, 9.73, 5.03]], "Mg": [[4.63, 1.74, 3.65], [9.45, 10.0, 1.04], [1.65, 5.97, 1.23], [3.26, 8.38, 0.54], [7.48, 10.06, 8.02], [6.88, 6.43, 4.2], [5.31, 6.03, 6.41], [0.58, 3.34, 9.09], [3.35, 3.19, 8.51], [6.56, 3.81, 2.4]], "O": [[4.45, 10.25, 4.56], [6.58, 3.63, 8.81], [6.31, 10.15, 6.47], [8.35, 8.12, 1.06], [3.32, 5.83, 5.98], [9.97, 1.91, 8.17], [0.67, 1.65, 3.28], [0.98, 6.54, 6.76], [7.23, 8.5, 9.14], [10.36, 3.0, 5.17], [4.41, 5.07, 8.52], [8.21, 4.44, 1.41], [3.24, 1.34, 2.1], [1.91, 9.68, 3.5], [2.88, 4.01, 1.25], [7.22, 2.09, 0.04], [2.04, 4.61, 3.54], [5.8, 2.21, 5.28], [10.22, 3.34, 0.23], [1.54, 7.94, 1.62], [2.0, 4.65, 9.02], [3.13, 9.98, 10.12], [7.58, 6.13, 10.15], [3.99, 1.74, 7.1], [9.38, 5.93, 5.66], [2.14, 0.34, 6.14], [6.66, 10.27, 0.76], [9.17, 8.45, 5.14], [7.24, 9.48, 3.76], [2.98, 6.58, 10.46], [2.93, 7.16, 8.03], [5.34, 5.05, 0.41], [8.69, 6.56, 3.31], [0.63, 7.26, 3.99], [4.69, 3.77, 3.2], [4.75, 2.42, 10.0], [9.26, 6.93, 8.13], [7.9, 2.89, 6.52], [7.83, 3.12, 3.86], [10.08, 4.42, 7.67], [3.85, 6.14, 2.37], [5.76, 7.58, 5.25], [5.26, 7.81, 0.77], [9.1, 0.62, 4.64], [9.98, 9.32, 2.89], [8.63, 1.1, 2.03], [2.55, 8.23, 5.82], [0.93, 0.11, 0.9], [1.79, 2.64, 7.28], [6.44, 4.84, 5.29], [10.21, 5.68, 1.18], [10.14, 3.68, 2.74], [2.73, 2.42, 4.93], [9.1, 0.13, 9.76], [6.61, 6.26, 7.93], [6.52, 6.12, 2.32], [2.22, 1.95, 9.99], [0.87, 10.53, 8.79], [9.33, 10.18, 7.37], [6.3, 1.22, 8.41], [6.02, 1.85, 2.24]], "P": [[6.22, 2.33, 9.48], [9.93, 0.38, 8.51], [2.6, 1.78, 6.32], [9.73, 4.19, 1.36], [2.47, 6.91, 6.56]], "Si": [[0.87, 8.49, 2.96], [7.77, 7.0, 8.78], [7.02, 3.33, 5.25], [5.19, 6.3, 1.42], [3.42, 4.56, 2.73], [10.05, 5.92, 7.12], [7.13, 1.09, 1.42], [1.84, 0.33, 10.08], [3.06, 5.84, 9.06], [8.8, 9.71, 4.15], [9.64, 7.03, 4.5]]}}, "density": {"method": "The volume that VASP's r²SCAN+rVV10 gave after the learned potential's quench.", "known_error": "It was 4% from the measured density (root mean square) in 45 oxide glasses and dense films.", "g_per_cm3": 2.8}, "thermal_conductivity": {"method": "Calculated by the harmonic theory of Allen and Feldman, in r²SCAN+rVV10 without spin, by our plane-wave PAW DFT code. That relaxed the cell's atoms again at its volume, to 0.003 eV/Å, and found its force constants by perturbation theory, at 500 eV and Γ. They were interpolated to 4×4×4 wavevectors, with the long-ranged forces of the Born charges. A mode's diffusivity sums its couplings to the others by the heat flux, and we gave that sum's delta function a Gaussian's standard deviation of 1.5 meV, which is four spacings of the lower half of the modes. The modes have Bose–Einstein statistics, and the structure is frozen at every temperature. Anharmonicity, the long free paths of sound waves, any electrons' heat and a film's interfaces are left out.", "known_error": "It usually reads low, and it failed its check on films. For about 55 bulk oxide glasses at room temperature, it gave a median 0.8 of the measured value, and 0.65 to 1.1 for eight in ten. About a quarter of those were measured as diffusivities, which we multiplied by our own heat capacities. For 19 oxide and nitride films the median was 0.8 too, but that range was 0.5 to 1.6, and it predicted the changes between one laboratory's films no better than assuming none. In–Zn and In–Ga–Zn oxides read 0.45 to 0.75, and no oxide of Hf or Zr could be checked. Other temperatures are nearly unchecked, and the cold values can be much lower still, as Si₃N₄'s was at 100 K.", "at_300_k_w_per_m_k": 1.01, "along_x_y_and_z_at_300_k_w_per_m_k": [1.07, 1.01, 0.953], "by_temperature_w_per_m_k": {"100 K": 0.463, "150 K": 0.679, "200 K": 0.83, "250 K": 0.935, "300 K": 1.01, "400 K": 1.11, "500 K": 1.17, "600 K": 1.2}}, "dielectric_response": {"method": "Perturbation theory in r²SCAN+rVV10 by our DFT code, on a shifted 2×2×2 mesh, with the ions' part from the harmonic modes at Γ. One soft mode can dominate that part in a cell.", "known_error": "These weren't themselves checked against measurements. In 356 oxide cells both constants were a median 2% above those of a method in VASP, whose static constant erred by about 25% against measured oxides. That one was 1.6 to 1.8 times too high for five of nine films with much La or Zr, and only 0.4 to 0.6 of the four highest measured constants, those of Nb₂O₅, SrTa₂O₆, LaLuO₃ and a bismuth borate.", "electronic_dielectric_constant": 2.53, "static_dielectric_constant": 6.38, "mean_born_charges_e": {"Al": 2.77, "Mg": 2.08, "O": -1.67, "P": 3.43, "Si": 3.06}}, "run_times": ["r²SCAN+rVV10 relaxation, perturbation theory with a field and Allen–Feldman sums in our DFT code (98 atoms): 320 s on 16 vCPUs (AMD EPYC)."]}